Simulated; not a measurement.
{"subject": "Diffusion of one Au adatom on Mo(110) under 1.5% of biaxial tension", "series": ["Adatoms on Mo(110) under 1.5% of biaxial tension, in which the adatom changes", "Au adatoms on Mo(110), under strain, in which the biaxial strain changes"], "substrate": "The cell has Mo₆₄ and one adatom, in 11.05 × 11.05 Å at 109°, and is 22.2 Å high. It was cut from the bcc crystal (a = 3.143 Å in r²SCAN+rVV10), with close-packed rows along x, and its lowest 32 atoms are held. The clean slab was relaxed in each semilocal method, also from one random shake, which found nothing lower by over 0.02 eV. No other reconstruction was tried, whatever the real face does.", "method": {"r²SCAN+rVV10": "Plane-wave PAW in the DFT code, with a cutoff of 450 eV (the middle of a smooth one), 3 × 3 k-points centred on Γ, Gaussian smearing of 0.15 eV extrapolated to zero, and a dipole correction. Sites and saddles were run without spin, unless a test of each found a lower magnetic state. Each site and saddle is converged to 0.03 eV/Å on DFT's own forces, and each saddle's DFT curvature along its path is negative or nearly zero, unless a doubt says otherwise. Forces had an SCF tolerance of 1e-6 eV an atom, which is looser than the default. Each energy had the default, and the program's search for lower electronic states.", "PBEsol": "Converged in the same way at its own lattice constant (-0.4%), with a cutoff of 420 eV. Its points began at r²SCAN+rVV10's, and it had no search of its own for other sites or paths.", "RPBE": "Converged in the same way at its own lattice constant (+1.0%), with a cutoff of 420 eV. Its points began at r²SCAN+rVV10's, and it had no search of its own for other sites or paths.", "search": "The learned potential PET-MAD-S v1.6.0 and then PET-OMat-S v1.0.0, corrected to this case's 8 r²SCAN+rVV10 points, proposed the structures. From 6 unlike places it found 1 site and traced 2 paths between sites, and 3 exchanges with one surface atom, of which DFT followed the lowest if it came within about 0.6 eV of the hops. Every energy here is DFT's, but which sites a saddle joins, and the stability of each point in other directions, rest on that corrected potential. An exchange that DFT didn't follow can still end far below the adatom's lowest site.", "left_out": "The energies have no zero-point or thermal part, and no spin–orbit coupling. The cell is neutral, and the surface has no defects but those named."}, "known_errors": ["No measurement on a strained, capped, alloyed or partly covered metal was compared. Against 87 measured barriers on flat faces, mostly of metals, r²SCAN+rVV10's median error is 26% (0.08 eV), more often too high than too low, which misses our mark of 20%. Between cases that share an adatom or a substrate and differ by over 0.1 eV, it has the right order in 169 of 186 pairs, with a mean error of 47% of the mean difference. The measurements have errors too, and those of different laboratories sometimes differ severalfold. On the 67 that all three have, the median errors are 25% in r²SCAN+rVV10, 26% in PBEsol and 19% in RPBE.", "Against 26 measured adsorption energies of metal atoms, nearly all on metals, r²SCAN+rVV10's median error is 26% (0.53 eV; always guessing the measured median gives 15%), and it binds too strongly in 21. That misses our mark of 10%.", "A harder search from other starts, begun on another potential, was made for 24 random cases of this sort. It changed none of 31 barriers by over 0.03 eV, and 2 more had a value in only one of the searches. Rearranged structures are only met by chance, and it met one over 0.1 eV below the usual search's lowest in 1 of those cases. In one its lowest site was 1.6 eV (20%) higher.", "In 15 random cases on flat metals, two more layers with a finer k-mesh and more vacuum changed barriers by a mean of 0.01 eV (2% of their mean size) and at most 0.03 eV, and adsorption energies by a mean of 0.04 eV (1% or less of their mean size) and at most 0.14 eV. In 1 case the larger cell gave no barrier. In one more the two cells' lowest sites were unlike structures, 2.8 eV apart.", "In 11 random cases on flat metals, a wider cell changed barriers by a mean of 0.01 eV (3% of their mean size) and at most 0.07 eV, and adsorption energies by a mean of 0.04 eV (1% of their mean size) and at most 0.11 eV. In one more the two cells' lowest sites were unlike structures, 1.1 eV apart."], "meanings": "An adsorption energy is from the clean slab and the free atom, and is negative where the atom binds. A barrier for hopping is the highest saddle on the lowest route that was found from the adatom's lowest site to a copy of it, less that site's energy. A structure counts as rearranged, and not as a site, if an atom of the slab has left its place, or if the adatom lies over 2 Å below where it would touch the slab from above (by covalent radii).", "energies_eV": {"barrier for hopping, in the easiest direction": {"r²SCAN+rVV10": 0.233, "PBEsol": 0.238, "RPBE": 0.166}, "adsorption energy": {"r²SCAN+rVV10": -4.165, "PBEsol": -4.098, "RPBE": -3.169}}, "agreement_between_methods": ["The barrier for hopping spans 0.072 eV among these 3 methods, or 34% of their mean size.", "The adsorption energy spans 0.996 eV among these 3 methods, or 26% of their mean size.", "They agree on the sign of each energy that more than one of them gives."], "rates_per_second": {"about": "At 25, 100, 250 and 400 °C, for crossing one copy of that saddle from the site that its barrier counts from, by transition-state theory with no tunnelling or recrossing. Every method takes r²SCAN+rVV10's prefactors, which treat the adatom alone, on a held slab, as a quantum harmonic oscillator. The prefactors haven't been checked against measurements, and an error of 0.1 eV in a barrier changes a rate 49-fold at 25 °C and 5.6-fold at 400 °C.", "hopping, in the easiest direction": {"prefactor": "7.8e11, 7.8e11, 7.9e11, 7.9e11 (from vibrations of 0.8, 1.9 and 3.3 THz at the site, and 1.9 and 3.5 THz across the saddle)", "note": "The barrier is under 3 kT from 400 °C in RPBE. The motion is then no longer by separate hops, and the rate is only a scale.", "r²SCAN+rVV10": "9.0e7, 5.6e8, 4.5e9, 1.4e10", "PBEsol": "7.4e7, 4.8e8, 4.0e9, 1.3e10", "RPBE": "1.2e9, 4.5e9, 2.0e10, 4.5e10", "fastest_over_slowest": "16, 9.4, 4.9, 3.5"}}, "routes_in_r²SCAN+rVV10": {"barrier for hopping, in the easiest direction": "Routes of this height span the whole plane. On the corrected potential one of them has 2 moves, of 0.7 and 2.3 Å, and advances by (0.9, -2.6) Å."}, "sites_and_saddles_in_r²SCAN+rVV10": {"lowest site": {"place": "0.3 Å from a long bridge (the lattice's own site)", "nearest_neighbours_A": "2 Mo at 2.68, 1 Mo at 2.82", "height_over_the_clean_slab's_outermost_atom_A": 2.06, "most_displaced_atom_of_the_slab": "Mo, by 0.08 Å", "adatom's_Bader_charge_e": -0.59, "adatom's_Hirshfeld_moment_muB": 0.0, "change_in_the_work_function_eV": -0.1, "atoms_around_the_adatom_A": "Au 0.00 0.00 0.00; Mo -0.67 -1.57 -2.07; Mo 1.26 1.15 -2.07; Mo -1.60 1.13 -2.03; Mo 2.12 -1.50 -2.03; Mo 0.27 -0.19 -4.15"}, "saddle of the hop": {"energy_over_the_lowest_site_eV": 0.233, "place": "a short bridge", "nearest_neighbours_A": "2 Mo at 2.63", "height_over_the_clean_slab's_outermost_atom_A": 2.17, "most_displaced_atom_of_the_slab": "Mo, by 0.10 Å", "adatom's_Bader_charge_e": -0.55, "adatom's_Hirshfeld_moment_muB": 0.0, "change_in_the_work_function_eV": -0.11, "adatom's_rough_share_of_the_motion_along_the_path": 0.98, "atoms_around_the_adatom_A": "Au 0.00 0.00 0.00; Mo 0.51 -1.38 -2.17; Mo -0.51 1.38 -2.17; Mo 2.31 1.29 -2.16; Mo -2.31 -1.29 -2.16; Mo 3.24 -1.30 -2.16; Mo -3.24 1.30 -2.16"}}, "clean_surface": {"work_function_eV": {"r²SCAN+rVV10": 4.68, "PBEsol": 4.66, "RPBE": 4.38}, "top_layer's_d_band_centre_from_the_Fermi_level_eV": {"r²SCAN+rVV10": {"Mo": -0.2}}}, "free_atom": {"moment_muB": {"r²SCAN+rVV10": 1.0, "PBEsol": 1.0, "RPBE": 1.0}}, "run_times": ["r²SCAN+rVV10 relaxation of a bulk metal in the DFT code (1 atoms): 9 s on 8 vCPUs (AMD EPYC).", "r²SCAN+rVV10 relaxation of a clean slab (64 atoms): 435 s on 16 vCPUs (AMD EPYC).", "search for sites and paths on the learned potential PET-MAD-S v1.6.0 (65 atoms): 183 s on 8 vCPUs (AMD EPYC).", "r²SCAN+rVV10 single points that steer the search in the DFT code (65 atoms): 14 s on one H100.", "search for sites and paths on the learned potential PET-OMat-S v1.0.0, corrected to the DFT points so far, 2 runs (65 atoms): 70 to 191 s each on 8 vCPUs (AMD EPYC, Intel Xeon).", "r²SCAN+rVV10 points that settle a minimum, and its search for lower states, in the DFT code (65 atoms): 40 s on one H100.", "r²SCAN+rVV10 points that settle a saddle, and its search for lower states, in the DFT code (65 atoms): 40 s on one H100.", "r²SCAN+rVV10 single point of a clean slab, with the search for lower states, in the DFT code (64 atoms): 434 s on 16 vCPUs (AMD EPYC).", "r²SCAN+rVV10 states of a free atom in the DFT code (1 atoms): 21 s on 8 vCPUs (AMD EPYC).", "r²SCAN+rVV10 single points for the adatom's vibrations in the DFT code, 2 runs (65 atoms): 20 to 30 s each on one H100.", "PBEsol relaxation of a bulk metal in the DFT code (1 atoms): 7 s on 8 vCPUs (AMD EPYC).", "PBEsol relaxation of a clean slab, 2 runs (64 atoms): 27 to 379 s each on 16 vCPUs (AMD EPYC).", "PBEsol single point of a clean slab, with the search for lower states, in the DFT code (64 atoms): 327 s on 16 vCPUs (AMD EPYC).", "PBEsol states of a free atom in the DFT code (1 atoms): 10 s on 8 vCPUs (AMD EPYC).", "PBEsol points that settle a minimum, and its search for lower states, in the DFT code (65 atoms): 34 s on one H100.", "PBEsol points that settle a saddle, and its search for lower states, in the DFT code (65 atoms): 39 s on one H100.", "RPBE relaxation of a bulk metal in the DFT code (1 atoms): 7 s on 8 vCPUs (AMD EPYC).", "RPBE relaxation of a clean slab, 2 runs (64 atoms): 21 to 336 s each on 16 vCPUs (AMD EPYC).", "RPBE single point of a clean slab, with the search for lower states, in the DFT code (64 atoms): 323 s on 16 vCPUs (AMD EPYC).", "RPBE states of a free atom in the DFT code (1 atoms): 9 s on 8 vCPUs (AMD EPYC).", "RPBE points that settle a minimum, and its search for lower states, in the DFT code (65 atoms): 32 s on one H100.", "RPBE points that settle a saddle, and its search for lower states, in the DFT code (65 atoms): 34 s on one H100."]}